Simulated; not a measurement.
{"material": "Cu3Sn", "structure_type": "space group P6_3/mmc", "space_group": "P6_3/mmc (194)", "method": "Plane-wave PAW DFT, on a perfect, fully ordered crystal. r²SCAN, PBEsol and RPBE each relaxed it at 0 K within its space group, and searched its primitive cell for a lower electronic or magnetic state. Each keeps its own lattice. The main method is r²SCAN, whose lattice and moments any further method takes, with no such search. Spin–orbit coupling is left out unless it's named. The linearised Boltzmann equation was solved with harmonic phonons and their couplings from density-functional perturbation theory. It leaves out thermal expansion, anharmonicity, defects, and scattering by other electrons or by spins. A mean resistivity is that of the mean conductivity. A mean free path is the Fermi surface's ρλ over the resistivity, unless it's weighted by the current.", "lab_check": "This method missed its lab check. At room temperature the main method differed from the measured phonon-limited resistivities of 10 compounds by a factor of 1.6 on average (7 too low). Studies of one compound can differ by 70%. It differed from 16 less certain values, most of which include defects' resistance, by a factor of 1.9 on average (15 too low).", "conventional_cell_by_method": {"r²SCAN": {"a_A": 5.5167, "c_A": 4.2626}, "PBEsol": {"a_A": 5.4878, "c_A": 4.2437}, "RPBE": {"a_A": 5.6582, "c_A": 4.3652}}, "primitive_cell_in_r²SCAN": {"vectors_A": [[5.5167, 0.0, 0.0], [-2.7584, 4.7776, 0.0], [0.0, 0.0, 4.2626]], "fractional_sites": [["Cu", 0.8447, 0.6894, 0.25], ["Cu", 0.3106, 0.1553, 0.25], ["Cu", 0.8447, 0.1553, 0.25], ["Cu", 0.1553, 0.3106, 0.75], ["Cu", 0.6894, 0.8447, 0.75], ["Cu", 0.1553, 0.8447, 0.75], ["Sn", 0.3333, 0.6667, 0.25], ["Sn", 0.6667, 0.3333, 0.75]]}, "by_method": {"r²SCAN": {"resistivity_uohm_cm": {"295 K": {"along a": 7.56, "along c": 6.35, "mean": 7.1}, "373 K": {"along a": 9.63, "along c": 8.09, "mean": 9.06}, "673 K": {"along a": 17.6, "along c": 14.8, "mean": 16.5}}, "at_295_K": {"mean_free_path_nm": {"along a": 13.1, "along c": 15.5}, "current_weighted_mean_free_path_nm": {"along a": 13.7, "along c": 16.5}}, "on_the_0_K_Fermi_surface": {"electron_phonon_coupling": 0.311, "transport_coupling": {"along a": 0.361, "along c": 0.303}, "log_mean_phonon_meV": 11.2, "squared_plasma_energy_eV2": {"along a": 54.2, "along c": 54.3}}}, "PBEsol": {"resistivity_uohm_cm": {"295 K": {"along a": 7.31, "along c": 6.12, "mean": 6.86}, "373 K": {"along a": 9.33, "along c": 7.82, "mean": 8.77}, "673 K": {"along a": 17.0, "along c": 14.3, "mean": 16.0}}, "at_295_K": {"mean_free_path_nm": {"along a": 13.4, "along c": 15.9}, "current_weighted_mean_free_path_nm": {"along a": 14.0, "along c": 16.9}}, "on_the_0_K_Fermi_surface": {"electron_phonon_coupling": 0.293, "transport_coupling": {"along a": 0.339, "along c": 0.287}, "log_mean_phonon_meV": 11.3, "squared_plasma_energy_eV2": {"along a": 52.6, "along c": 53.1}}}, "RPBE": {"resistivity_uohm_cm": {"295 K": {"along a": 8.95, "along c": 7.65, "mean": 8.47}, "373 K": {"along a": 11.4, "along c": 9.76, "mean": 10.8}, "673 K": {"along a": 20.8, "along c": 17.8, "mean": 19.7}}, "at_295_K": {"mean_free_path_nm": {"along a": 11.9, "along c": 13.5}, "current_weighted_mean_free_path_nm": {"along a": 12.3, "along c": 14.2}}, "on_the_0_K_Fermi_surface": {"electron_phonon_coupling": 0.327, "transport_coupling": {"along a": 0.363, "along c": 0.322}, "log_mean_phonon_meV": 10.1, "squared_plasma_energy_eV2": {"along a": 46.5, "along c": 48.2}}}, "r²SCAN with spin–orbit coupling": {"resistivity_uohm_cm": {"295 K": {"along a": 7.76, "along c": 6.48, "mean": 7.28}, "373 K": {"along a": 9.89, "along c": 8.28, "mean": 9.29}, "673 K": {"along a": 18.1, "along c": 15.1, "mean": 17.0}}, "at_295_K": {"mean_free_path_nm": {"along a": 12.9, "along c": 15.3}, "current_weighted_mean_free_path_nm": {"along a": 13.5, "along c": 16.2}}, "on_the_0_K_Fermi_surface": {"electron_phonon_coupling": 0.313, "transport_coupling": {"along a": 0.364, "along c": 0.305}, "log_mean_phonon_meV": 11.2, "squared_plasma_energy_eV2": {"along a": 53.0, "along c": 53.4}}}}, "mean_resistivity_at_295_K": {"range_across_methods_as_percent_of_their_mean": 22.0, "over_copper's_in_the_same_functional": {"r²SCAN": 4.28, "PBEsol": 4.23, "RPBE": 4.54, "r²SCAN with spin–orbit coupling": 4.39}}, "convergence_in_r²SCAN_at_295_K": {"meshes": {"electrons": [12, 12, 15], "phonons": [3, 3, 3], "scattering": [12, 12, 16]}, "compared_with": "only a scattering mesh of half the divisions", "largest_change_of_the_resistivity_along_an_axis_percent": 0.2}, "run_times": ["r²SCAN relaxation of the crystal, with a search for lower electronic states, in the DFT code (8 atoms): 97 s on 32 vCPUs (AMD EPYC 9755).", "PBEsol relaxation of the crystal, with a search for lower electronic states, in the DFT code (8 atoms): 42 s on 32 vCPUs (Intel Xeon).", "RPBE relaxation of the crystal, with a search for lower electronic states, in the DFT code (8 atoms): 63 s on 32 vCPUs (AMD EPYC 9755).", "r²SCAN phonons and phonon-limited resistivity, in the DFT code, 2 runs (8 atoms): 1,624 to 1,626 s each on 32 vCPUs (AMD EPYC 9755).", "PBEsol phonons and phonon-limited resistivity, in the DFT code, 2 runs (8 atoms): 70 to 92 s each on one H100.", "RPBE phonons and phonon-limited resistivity, in the DFT code, 2 runs (8 atoms): 1,143 to 1,284 s each on 32 vCPUs (AMD EPYC 9755, Intel Xeon).", "r²SCAN with spin–orbit coupling phonons and phonon-limited resistivity, in the DFT code, 2 runs (8 atoms): 11,043 to 15,752 s each on 32 vCPUs (AMD EPYC 9755, Intel Xeon)."]}